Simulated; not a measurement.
{"formula": "Li4GeS4", "space_group": "Pnma", "property": "relaxed structure and ground state", "method": {"name": "optB86b-vdW", "program": "VASP 6.6.1", "in_general": "The crystal is relaxed with density functional theory in VASP, a plane-wave PAW code, using optB86b-vdW, a nonlocal van der Waals functional, with spin. DFT starts from a learned potential's guess (PET-MAD or PET-OMat) where that lies near the starting structure, and from the starting structure too where the guess goes far. A few collinear magnetic orders are tried wherever a moment survives, and the relaxation keeps the starting symmetry unless such an order lowers it. All this is at 0 K, for perfectly ordered crystals, without zero-point energy, spin–orbit coupling or a Hubbard U. VASP gives the energies, forces and stresses, and our own optimiser moves the atoms and the cell, with the stress corrected for the finite cutoff."}, "values": {"volume_Å3_per_atom": 18.5, "density_g_per_cm3": 2.28, "formation_energy_eV_per_atom": -1.128, "band_gap_eV": 2.39, "least_direct_gap_eV": 2.48, "magnetic_order": "none"}, "structure": {"cell": {"a": 14.047, "b": 7.721, "c": 6.141}, "sites": [["Li", "4a", 0, 0, 0], ["Li", "4c", 0.0877, 0.25, 0.3732], ["Li", "8d", 0.1776, 0.5005, 0.813], ["Ge", "4c", 0.4109, 0.25, 0.8535], ["S", "4c", 0.0629, 0.25, 0.7695], ["S", "4c", 0.4151, 0.25, 0.2163], ["S", "8d", 0.157, 0.5117, 0.2192]], "relaxed_in": "optB86b-vdW", "starting_structure": "a measured one from the Crystallography Open Database", "before_relaxation": {"space_group": "Pnma", "cell": {"a": 14.034, "b": 7.755, "c": 6.15}, "sites": [["Li", "4a", 0, 0, 0], ["Li", "4c", 0.0873, 0.25, 0.3685], ["Li", "8d", 0.1768, 0.5027, 0.8003], ["Ge", "4c", 0.4108, 0.25, 0.8506], ["S", "4c", 0.061, 0.25, 0.7685], ["S", "4c", 0.4129, 0.25, 0.2034], ["S", "8d", 0.1572, 0.5149, 0.2242]]}}, "measured": ["Measured at an unlisted temperature: a = 14.034 Å, b = 7.755 Å and c = 6.150 Å (Solid State Ionics 154, 789, 2002; COD 1531922). The relaxed volume is 0.5% smaller. In the measured cell, the relaxed fractional coordinates put every atom within 0.09 Å of its measured place."], "notes_on_the_results": {"notes": ["Relaxed Li₄GeS₄: space group Pnma, 36 atoms in the primitive cell, 18.50 Å³ per atom, 2.28 g/cm³", "Neighbours: Li1 has 6 S (2 at 2.55, 2 at 2.59 and 2 at 2.86 Å) and 2 Li at 2.75 Å [LiS₆ octahedron, uneven bonds, angles 86 to 94°]. Li2 and Li3 have 4 S at 2.40 to 2.53 Å [LiS₄, with angles of 93 to 124°]. Ge has 4 S (3 at 2.23 and 1 at 2.27 Å) [GeS₄ tetrahedron, angles 106 to 112°]. S1 has 1 Ge at 2.27 Å and 5 Li (1 at 2.46, 2 at 2.53 and 2 at 2.55 Å). S2 has 1 Ge at 2.23 Å and 5 Li (2 at 2.40, 1 at 2.49 and 2 at 2.86 Å). S3 has 1 Ge at 2.23 Å and 4 Li at 2.40 to 2.59 Å. The shortest Li–Ge distance is 3.00 Å.", "Formation energy: −1.128 eV per atom, from bcc Li (space group Im-3m), Ge (space group Fd-3m) and orthorhombic S₈ (space group Fddd).", "Magnetism: no moments survive from a start with parallel spins.", "Band gap (optB86b-vdW): 2.39 eV, indirect, from Γ to a point near k = (0, 0, 0.33). The least direct gap is 2.48 eV, at Γ. Here k is in the reciprocal axes of the conventional cell."]}, "run_times": {"this_calculation": ["The learned potential PET-MAD, first guess at the structure, which DFT may not use (36 atoms): 14 s on 4 vCPUs (Intel Xeon).", "VASP, optB86b-vdW single point, 2 runs (36 atoms): 1.8 min (8 k-points, spin-polarised, light settings) and 2.7 min (36 k-points) on 32 vCPUs (AMD EPYC).", "The learned potential PET-OMat, finite-difference Hessian to precondition DFT's relaxation (36 atoms): 11 s on 4 vCPUs (Intel Xeon).", "VASP, optB86b-vdW relaxation (36 atoms, 8 k-points, 3 steps): 2.9 min on 32 vCPUs (AMD EPYC).", "VASP, optB86b-vdW single point with band energies (36 atoms, 18 k-points, bands at 62 k-points): 6.6 min on 32 vCPUs (AMD EPYC).", "Together these used 7.5 vCPU-hours."]}}